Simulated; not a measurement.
{"formula": "La2NiAgZn", "space_group": "P2_1/m", "property": "relaxed structure and formation energy", "method": {"name": "r²SCAN", "program": "dft", "known_error": "On alloys and other crystals with few anions or none in our tests, it missed measured formation enthalpies by 0.05 eV per atom and volumes by 1.5% on average. Its competing phases and elements may have used any of our builds. Put on one zero, their energies agreed within 0.13 meV per atom in nine of ten, but about one magnetic run in fifty ended in another state."}, "notes": ["A learned potential took the relaxation's first steps, and DFT finished it. No distortion of lower symmetry was looked for, except any that an order of spins or orbitals brings, so the crystal may be unstable against one.", "The hull is built from a list of measured and predicted phases of these elements, in the same method. Most of those were relaxed by a learned potential and then loosely by DFT, which in a few left the potential's cell as it was.", "In our tests the cohesive energies of 22 transition metals missed by 0.4 eV per atom on average, and a compound carries its elements' errors in proportion.", "The states at the Fermi level are averaged over about 0.1 eV.", "A label such as La1 counts that element's sites, in the structure's order.", "Our list of phases has no other structure of this formula, so none was compared."], "structure": {"cell": {"a": 7.345, "b": 4.561, "c": 7.598, "beta": 112.29}, "sites": [["La", "2e", 0.134, 0.25, 0.3463], ["La", "2e", 0.2845, 0.25, 0.957], ["Ni", "2e", 0.9081, 0.25, 0.9294], ["Ag", "2e", 0.6513, 0.25, 0.3527], ["Zn", "2e", 0.5668, 0.25, 0.6887]], "relaxed_in": "r²SCAN", "before_relaxation": {"source": "a calculated one from the Alexandria database", "space_group": "P2_1/m", "cell": {"a": 7.493, "b": 4.531, "c": 7.619, "beta": 112.17}, "sites": [["La", "2e", 0.1344, 0.25, 0.3469], ["La", "2e", 0.2842, 0.25, 0.9562], ["Ni", "2e", 0.9065, 0.25, 0.9282], ["Ag", "2e", 0.6587, 0.25, 0.3468], ["Zn", "2e", 0.566, 0.25, 0.6863]]}}, "values": {"formation_energy_eV_per_atom": -0.323, "energy_above_hull_meV_per_atom": 4, "cohesive_energy_eV_per_atom": 3.69, "band_gap_eV": 0.0, "states_at_fermi_level_per_eV_per_atom": 0.85, "unenhanced_sommerfeld_coefficient_mJ_per_K2_per_mol_of_atoms": 2.01, "density_g_per_cm3": 7.19, "volume_Å3_per_atom": 23.55, "magnetic_order": "none", "dimensions_of_bonding": 3, "is_polar": false, "nearest_neighbours_Å": {"Ni–Zn": 2.48, "La–Ni": 2.69, "Ag–Zn": 2.74}, "neighbours": {"La1": "3 Ni (1 at 2.97 and 2 at 3.03 Å), 4 Ag (2 at 3.19, 1 at 3.56 and 1 at 3.78 Å), 3 Zn (2 at 3.25 and 1 at 3.26 Å) and 3 La (1 at 3.53 and 2 at 3.82 Å)", "La2": "3 Ni (1 at 2.69 and 2 at 2.98 Å), 3 Ag (1 at 3.19 and 2 at 3.44 Å), 3 Zn (2 at 3.38 and 1 at 3.41 Å) and 5 La (1 at 3.53, 2 at 3.75 and 2 at 3.82 Å)", "Ni": "1 Zn at 2.48 Å, 2 Ni at 2.66 Å and 6 La at 2.69 to 3.03 Å", "Ag": "3 Zn (2 at 2.74 and 1 at 2.85 Å) and 6 La (3 at 3.19, 2 at 3.44 and 1 at 3.56 Å)", "Zn": "1 Ni at 2.48 Å, 3 Ag (2 at 2.74 and 1 at 2.85 Å) and 6 La at 3.25 to 3.41 Å"}, "shortest_distances_of_other_pairs_Å": {"Zn–Zn": 3.5}, "lowest_mixture_of_other_formulas": [{"formula": "La4Ni2Ag3", "space_group": "P2/m", "share_of_atoms": 0.6, "formation_energy_eV_per_atom": -0.289, "structure_is_by_analogy": true}, {"formula": "LaNiZn2", "space_group": "Cmcm", "share_of_atoms": 0.185, "formation_energy_eV_per_atom": -0.406, "structure_is_by_analogy": true}, {"formula": "La11Ni4Zn9", "space_group": "Cmmm", "share_of_atoms": 0.123, "formation_energy_eV_per_atom": -0.332, "structure_is_from": "Alexandria"}, {"formula": "LaZn2", "space_group": "Imma", "share_of_atoms": 0.092, "formation_energy_eV_per_atom": -0.4, "structure_is_from": "the Materials Project"}], "energy_above_that_mixture_meV_per_atom": 4}, "notes_on_the_results": {"notes": ["The formation energy is relative to double hcp La, ferromagnetic fcc Ni, fcc Ag and hcp Zn.", "The relaxed crystal is itself among the listed phases, one from Alexandria.", "No lower state came from starting with parallel or opposed spins."]}, "run_times": {"relaxation_and_ground_state": ["The learned potential PET-OMat, first guess at the structure, which DFT may not use (10 atoms): 8 s on 4 vCPUs (AMD EPYC).", "r²SCAN single point, 4 runs (10 atoms): from 15 s (144 k-points, light settings) to 22 s (45 k-points, spin-polarised) on 4 vCPUs (AMD EPYC), summing to 73 s.", "r²SCAN single point, 15 runs: from 10 s (10 atoms, 144 k-points, spin-polarised, light settings) to 34 s (20 atoms, 80 k-points, spin-polarised, light settings) on 16 vCPUs (AMD EPYC), summing to 4.2 min.", "r²SCAN relaxation (10 atoms, 160 k-points, 6 steps): 18 s on 16 vCPUs (AMD EPYC).", "r²SCAN single point with band energies (10 atoms, 210 k-points, bands at 274 k-points): 18 s on 16 vCPUs (AMD EPYC).", "Together these used 82 vCPU-minutes."]}}